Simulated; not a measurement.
{"formula": "Ag3AuF8", "space_group": "C222", "property": "band gap", "method": {"name": "HSE06, without phonons or spin–orbit coupling", "program": "dft", "known_error": "In our tests HSE06 left no gap in two magnets that are measured to have one of about 1 eV or more."}, "notes": ["The calculation keeps the crystal's symmetry, so it could miss a gap that needs orbitals or charges to order, or atoms to pair.", "The remaining notes are on the crystal's structure and ground state.", "Without a U, r²SCAN can turn an insulating oxide or halide with moments into a metal.", "r²SCAN can give a metal moments that are too large, or that the real one lacks, and can choose the wrong order."], "caution": "Some of these results are doubtful; see the notes after them.", "values": {"band_gap_eV": 0.0, "sizes_of_the_largest_moments_within_atomic_spheres_μB": {"Ag": 0.43, "F": 0.15}}, "structure": {"cell": {"a": 5.413, "b": 11.318, "c": 6.567}, "sites": [["Ag", "2a", 0, 0, 0], ["Ag", "4k", 0.25, 0.25, 0.7465], ["Au", "2d", 0, 0, 0.5], ["F", "4g", 0, 0.195, 0], ["F", "4h", 0, 0.2399, 0.5], ["F", "8l", 0.2511, 0.4958, 0.7112]], "relaxed_in": "r²SCAN", "starting_structure": "a calculated one from the Alexandria database"}, "ground_state": {"method": "r²SCAN", "program": "dft", "energy_above_hull_meV_per_atom": 116, "band_gap_eV": 0.0, "band_gap_with_spin_orbit_eV": 0.0, "magnetic_order": "antiferromagnetic"}, "notes_on_the_results": {"notes": ["The bands touch, cross or nearly do, so any gap is under 0.05 eV.", "The band edges aren't followed once the gap has closed, so how far the bands overlap or have crossed is unknown.", "HSE06's run for the gap ends with other moments than the ground state's: the moment on one Ag goes from 0.13 to 0.43 μB."]}, "run_times": {"this_property": ["HSE06 single point with band energies, 2 runs (24 atoms, 50 k-points, bands at 7 k-points, spin-polarised): 2.0 to 2.3 min each on 32 vCPUs (AMD EPYC).", "PBEsol+U single point, 2 runs (24 atoms, 12 k-points, spin-polarised): 16 to 23 s each on 4 vCPUs (AMD EPYC).", "PBEsol+U search for the lowest filling of the orbitals (24 atoms, 12 k-points, spin-polarised, light settings): 13 s on 4 vCPUs (AMD EPYC).", "Together these used 2.4 vCPU-hours."]}}